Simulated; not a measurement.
{"formula": "Pt0.619Hf0.381Se2", "space_group": "P-3m1", "property": "random alloy", "of": {"alloy": "Pt1-xHfxSe2", "x": 0.381}, "method": {"name": "r²SCAN+rVV10 on a special quasirandom cell of 63 atoms, at 0 K and without the entropy of mixing; the gap is HSE06's without spin–orbit coupling, from that cell's highest filled level to its lowest empty one", "program": "The DFT code, and icet 4.0 for the arrangement", "known_error": "In our tests on nine compounds of Pd, Pt or Ir without moments, none an oxide, fluoride or chloride, HSE06 missed the measured gap by 0.3 eV on average, either way."}, "notes": ["The gap is that of one small arrangement, whose outermost levels may lie on a few atoms, so it can differ in a larger cell.", "Spin–orbit coupling is left out, which may narrow the gap.", "The distances are means over each shared site's 6 nearest atoms.", "The formation energy is relative to hcp Hf, fcc Pt and trigonal Se.", "Our list of phases has no other structure of this formula, so none was compared."], "caution": "Some of these results are doubtful; see the notes after them.", "values": {"band_gap_eV": 1.21, "mixing_energy_meV_per_atom": 52.9, "interaction_parameter_eV_per_shared_site": 0.672, "formation_energy_eV_per_atom": -0.81, "net_spin_moment_μB_per_atom": 0.0, "density_g_per_cm3": 8.18, "volume_Å3_per_atom": 23.46, "volume_above_vegards_law_percent": 3.4, "mean_nearest_neighbour_distances_Å": {"Pt–Se": 2.53, "Hf–Se": 2.67}}, "structure": {"cell": {"a": 3.658, "c": 6.073}, "sites": [[{"Pt": 0.619, "Hf": 0.381}, "1a", 0, 0, 0], ["Se", "2d", "1/3", "2/3", 0.2424]], "relaxed_in": "r²SCAN+rVV10", "starting_structure": "one between the relaxed PtSe2 and HfSe2, both begun in the structure of PtSe2, which is a measured one from the Crystallography Open Database"}, "ground_state": {"method": "r²SCAN+rVV10", "program": "dft", "energy_above_hull_meV_per_atom": 53}, "notes_on_the_results": {"notes": ["Neither end member was found to have moments, and the cell was started with parallel spins on Pt. Another cell, which was started without spin, gave a mixing energy of 52.9 meV per atom, at x = 0.381. No other start was tried, so a lower state may exist.", "The cell ended with next to no moment.", "The structure is the supercell's average, in PtSe2's symmetry, and the atoms lie up to 0.28 Å from its sites. A learned potential took the relaxation's first steps, and DFT finished it."]}, "run_times": {"this_property": ["r²SCAN+rVV10 single point, 8 runs (3 atoms): from 4 s (700 k-points, light settings) to 9 s (144 k-points, spin-polarised) on 4 vCPUs, summing to 52 s.", "r²SCAN+rVV10 single point, 2 runs (63 atoms, 80 k-points): 5.2 to 5.9 min each on 16 vCPUs (AMD EPYC).", "r²SCAN+rVV10 relaxation, 7 runs (3 atoms): from 6 s (144 k-points, 5 steps) to 38 s (3,888 k-points, 6 steps) on 4 vCPUs, summing to 1.8 min.", "r²SCAN+rVV10 relaxation, 3 runs (63 atoms, 36 k-points): from 6.7 min (6 steps) to 10 min (spin-polarised, 4 steps) on 16 vCPUs (AMD EPYC), summing to 26 min.", "r²SCAN+rVV10 single point with band energies, 6 runs (3 atoms): from 6 s (864 k-points, bands at 14 k-points) to 18 s (864 k-points, bands at 1,251 k-points) on 4 vCPUs, summing to 62 s.", "r²SCAN+rVV10 single point with band energies, 3 runs (63 atoms, 18 k-points): from 3.8 min (bands at 30 k-points) to 9.7 min (bands at 95 k-points) on 16 vCPUs (AMD EPYC), summing to 20 min.", "r²SCAN+rVV10 single point with density of states (3 atoms, 2,673 k-points): 13 s on 4 vCPUs (Intel Xeon 6975P-C).", "r²SCAN+rVV10+SOC single point with density of states (3 atoms, 2,673 k-points): 25 s on 4 vCPUs (Intel Xeon 6975P-C).", "r²SCAN+rVV10+SOC single point with band energies (3 atoms, 2,673 k-points, bands at 11 k-points): 55 s on 4 vCPUs (Intel Xeon Platinum 8259CL).", "The learned potential PET-MAD, first guess at the structure, which DFT may not use (3 atoms): 10 s on 4 vCPUs (AMD EPYC).", "The learned potential PET-OMat, relaxations of the shaken end members, with the choice of their supercell (63 atoms): 27 s on 4 vCPUs (Intel Xeon).", "icet and the learned potential PET-OMat, search for a special quasirandom structure, and its relaxation to start DFT from (63 atoms): 48 s on 4 vCPUs (Intel Xeon).", "r²SCAN+rVV10 relaxation, unconverged, 5 runs (63 atoms, 36 k-points): from 7.5 min (6 steps) to 18 min (spin-polarised, 6 steps) on 16 vCPUs (AMD EPYC), summing to 66 min.", "HSE06 single point with band energies (63 atoms, 4 k-points, bands at 3 k-points): 6.5 min on 32 vCPUs (AMD EPYC).", "HSE06 single point (63 atoms, 4 k-points): 38 min on 32 vCPUs (AMD EPYC).", "Together these used 57 vCPU-hours.", "Of these, the runs added for a random alloy's supercell (methods run: r²SCAN+rVV10, a learned potential, HSE06) used 57 vCPU-hours.", "A calculation may also rest on runs that weren't added for it.", "Its runs, timed or not, include those on its pure end members."]}}